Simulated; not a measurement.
{"material": "amorphous SiO₂/largely crystalline HfO₂ with an oxide layer of 75% Ce and 25% Sc", "family": "dipole layers between amorphous silica and largely crystalline hafnia", "design": {"dopant": "Ce", "codopant": "Sc", "share": 25}, "added_cations_1e14_per_cm2": {"Ce": 5.44, "Sc": 1.81}, "method": "Learned potentials made this structure. NEP89 quenched the two films, and PET-MAD relaxed them, and then, with every mass set to 25 u, melted the middle of the stack at 5000 K, held it at 3200 K for 4.5 ps, cooled it to 1400 K in 9 ps and then to 100 K, and relaxed it. r²SCAN at 500 eV (PAW, Γ point, dipole correction) then relaxed it for up to 12 steps, towards 0.12 eV/Å. Atoms tagged 0 stayed where the potentials put them, and those tagged 2 moved as one body. The undoped stacks' and crystalline oxides' values were calculated beforehand in the DFT code, with the same PAW files. A threshold shift is the vacuum step of a blank, which is the same stack with a layer of HfO₂, less this stack's.", "check_against_measurements": "This method missed its check: for six elements, differences between mean shifts were 0.32 V off, where 0.25 was allowed and predicting no change gives 0.44. That supports a large change's direction, and not its size. The other quantities are unchecked. No measured shift was compared for Ce. Measured with Sc alone, in other stacks: −0.05 V for a whole film of its oxide, with fixed charge taken out (Adachi et al., ECS Transactions 11(4), 157, 2007).", "limits": "There is no silicon channel, gate metal or fixed charge, and the layer was put at the interface by hand. The potentials have no explicit long-range electrostatics. PET-MAD's energies favour large dipoles more than r²SCAN's do, so it probably exaggerates differences between layers. The slab's free faces can set its gap. The melt's height is fixed by an assumed volume for each oxide, which the added thickness mostly repeats.", "note": "This is one small glass. Its step scatters from glass to glass by 0.6 to 1.2 V, depending on the layer, so only the mean of many is a prediction. A state's shares are as the DFT code divides it among the atoms, and another division would give other shares.", "zero_of_the_shifts": "The blank only adds HfO₂ to HfO₂, which should shift nothing, yet its vacuum step lies 0.26 ± 0.05 V from that of the stack with no layer, for an unknown cause. So the zero of these shifts is unsure by about that much, and those from the blank were mostly more negative than the measured ones.", "threshold_shift_of_all_cells_V": {"mean": -0.376, "standard_error": 0.057, "cells": 125, "mean_from_the_stack_with_no_layer": -0.111}, "r2SCAN": {"vacuum_step_hafnia_less_silica_eV": -1.427, "slab_gap_eV": 1.652, "highest_filled_state_shares": {"O": 0.94, "Si": 0.02, "Hf": 0.01, "Ce": 0.02, "Sc": 0.01}, "lowest_empty_state_shares": {"O": 0.05, "Si": 0.0, "Hf": 0.0, "Ce": 0.95, "Sc": 0.0}, "threshold_shift_V": -0.2, "largest_force_left_eV_per_angstrom": 0.281, "dopants": {"Ce": {"effective_coordination_number": 5.3, "oxygen_bond_angstrom": 2.239, "share_of_its_oxygens_on_Si": 0.3, "share_of_its_oxygens_on_Hf": 0.73}, "Sc": {"effective_coordination_number": 5.09, "oxygen_bond_angstrom": 2.062, "share_of_its_oxygens_on_Si": 0.45, "share_of_its_oxygens_on_Hf": 0.64}}, "Si_O_Si_bridges": 40, "oxygens_on_one_Si": 16, "O_O_bonds": 0}, "structure_from_the_learned_potentials": {"cell_angstrom": [10.5, 10.5, 29.0], "elements": "O O O Si O Si Si Si O O O O O O Si O Si Si O O O O O O Si O Si O O Si Si Si O Si O O O Si Si O O O O O O O O Si O O O Si O Si O O O O O O Si O Si O Si O Si O Si O Si O O O O O O O Hf O O O O O O Hf Hf Hf O Hf O Hf O O Hf O O O O O O O O O O Hf O O Hf O O O O Hf O Hf Hf O O O O Hf O Hf O O Hf O O O Hf Hf O O Hf Hf Hf Hf O Hf Hf O O Hf Ce O O Sc O Ce O O O O O O Sc O O O Ce Ce O Ce O O Ce", "tags": "10100011111111100111100011000101010111110011101110101110000000100111000011211211212212221111122212121121122211221111222221211221111121222221222111111111111111111111111", "positions_angstrom": [[6.806, 7.291, 11.126], [4.009, 0.845, 5.636], [1.486, 3.372, 12.14], [4.506, 9.771, 5.751], [3.148, 3.468, 6.103], [2.521, 4.906, 6.699], [4.738, 5.948, 8.888], [9.073, 2.984, 9.131], [1.97, 9.842, 12.137], [10.337, 6.341, 12.37], [4.389, 3.997, 13.759], [1.126, 10.02, 15.196], [4.401, 6.154, 10.475], [9.851, 1.074, 16.408], [8.556, 2.048, 13.927], [4.399, 2.02, 7.996], [7.486, 9.611, 5.942], [3.856, 2.138, 9.563], [3.034, 8.199, 14.13], [3.525, 0.711, 10.27], [7.624, 9.491, 12.108], [7.993, 0.663, 5.801], [10.472, 0.589, 6.185], [8.596, 8.468, 5.528], [7.33, 8.804, 10.686], [6.279, 4.725, 11.614], [9.773, 7.464, 6.084], [3.448, 8.718, 5.039], [9.188, 4.302, 8.213], [3.391, 0.162, 11.797], [3.411, 1.947, 6.698], [1.68, 3.298, 16.596], [0.634, 7.739, 5.194], [1.266, 3.645, 10.583], [2.069, 1.305, 7.356], [3.631, 1.266, 12.929], [2.278, 7.154, 11.852], [10.076, 10.465, 15.286], [0.886, 6.629, 11.163], [7.717, 3.135, 9.994], [2.666, 6.396, 5.991], [0.243, 10.16, 8.581], [8.678, 8.764, 9.755], [2.528, 3.06, 9.705], [1.144, 5.256, 10.319], [9.349, 5.873, 6.011], [6.182, 9.579, 9.786], [2.84, 8.488, 12.542], [0.518, 7.816, 10.1], [8.902, 1.745, 8.079], [5.109, 2.755, 10.388], [9.834, 4.478, 6.724], [5.911, 4.802, 8.927], [6.289, 3.828, 10.198], [10.396, 2.898, 10.046], [1.863, 9.152, 6.88], [10.144, 7.732, 7.66], [6.03, 9.548, 5.169], [9.42, 3.087, 5.919], [0.948, 4.583, 6.873], [9.185, 1.55, 6.479], [3.348, 5.159, 8.057], [5.611, 6.287, 11.595], [7.209, 9.273, 7.505], [2.166, 7.961, 5.765], [4.238, 9.225, 11.996], [10.134, 8.652, 9.035], [0.236, 9.584, 18.295], [1.078, 0.036, 7.241], [4.611, 9.432, 7.348], [5.838, 8.989, 8.303], [5.655, 7.423, 8.691], [0.547, 0.986, 20.17], [5.488, 9.546, 18.441], [1.7, 4.4, 23.908], [0.366, 4.259, 16.441], [6.417, 10.183, 14.985], [4.139, 0.891, 23.958], [7.295, 5.823, 16.162], [6.023, 2.42, 17.988], [1.735, 2.654, 21.951], [0.971, 4.376, 20.14], [1.699, 0.9, 23.905], [6.952, 7.895, 23.909], [3.048, 0.735, 20.202], [5.576, 4.395, 22.435], [0.328, 4.397, 22.433], [8.245, 6.144, 23.533], [7.665, 5.085, 14.272], [1.982, 2.502, 19.897], [3.064, 4.2, 16.837], [1.841, 6.339, 19.832], [2.03, 5.226, 14.342], [4.142, 4.393, 23.959], [5.576, 0.893, 22.436], [9.389, 0.896, 23.961], [3.744, 2.858, 19.054], [1.737, 9.645, 21.951], [6.507, 7.461, 15.553], [9.392, 4.395, 23.958], [3.041, 8.086, 19.734], [0.618, 7.936, 20.376], [9.708, 2.648, 22.143], [8.603, 4.629, 20.107], [2.833, 10.154, 17.972], [8.243, 9.643, 23.534], [9.713, 9.648, 22.145], [4.46, 2.643, 22.145], [7.099, 9.66, 19.732], [3.592, 5.765, 18.964], [6.986, 6.146, 21.949], [9.711, 6.146, 22.139], [9.27, 6.538, 15.627], [4.563, 7.671, 18.486], [8.441, 5.778, 17.897], [6.685, 0.958, 16.484], [8.242, 2.645, 23.535], [4.461, 9.642, 22.143], [6.988, 9.64, 21.952], [6.951, 4.397, 23.905], [1.701, 7.894, 23.902], [4.737, 4.308, 17.994], [1.737, 6.142, 21.946], [6.341, 3.722, 13.849], [3.766, 7.776, 16.642], [4.462, 6.143, 22.142], [0.325, 0.899, 22.435], [5.815, 0.86, 20.274], [7.862, 10.462, 17.811], [7.454, 2.346, 15.222], [1.734, 9.656, 19.747], [9.743, 0.909, 18.395], [9.393, 7.894, 23.955], [8.452, 0.716, 20.052], [0.328, 7.894, 22.43], [5.58, 7.893, 22.435], [2.992, 6.142, 23.531], [2.991, 2.645, 23.534], [4.141, 7.892, 23.959], [7.273, 6.133, 19.742], [2.993, 9.642, 23.533], [6.985, 2.644, 21.952], [6.948, 0.894, 23.905], [4.433, 0.887, 18.699], [7.481, 8.709, 14.085], [0.606, 6.32, 18.265], [9.208, 9.111, 15.596], [10.014, 4.498, 18.431], [8.968, 2.768, 18.295], [3.13, 9.855, 15.809], [9.725, 3.144, 13.952], [9.226, 0.553, 13.973], [5.691, 4.537, 16.025], [7.428, 2.384, 12.811], [5.916, 4.465, 20.081], [8.254, 7.994, 19.309], [2.708, 2.907, 13.604], [1.211, 2.494, 18.017], [5.139, 6.598, 13.089], [5.883, 7.786, 20.284], [10.252, 5.165, 14.237], [9.672, 7.806, 17.555], [4.655, 0.857, 16.577], [7.416, 2.724, 19.801], [5.968, 6.162, 18.051], [2.028, 2.293, 15.391], [3.808, 6.059, 14.833]]}, "structure_after_r2SCAN": {"cell_angstrom": [10.5, 10.5, 29.0], "elements": "O O O Si O Si Si Si O O O O O O Si O Si Si O O O O O O Si O Si O O Si Si Si O Si O O O Si Si O O O O O O O O Si O O O Si O Si O O O O O O Si O Si O Si O Si O Si O Si O O O O O O O Hf O O O O O O Hf Hf Hf O Hf O Hf O O Hf O O O O O O O O O O Hf O O Hf O O O O Hf O Hf Hf O O O O Hf O Hf O O Hf O O O Hf Hf O O Hf Hf Hf Hf O Hf Hf O O Hf Ce O O Sc O Ce O O O O O O Sc O O O Ce Ce O Ce O O Ce", "tags": "10100011111111100111100011000101010111110011101110101110000000100111000011211211212212221111122212121121122211221111222221211221111121222221222111111111111111111111111", "positions_angstrom": [[6.777, 7.467, 11.154], [4.009, 0.845, 5.636], [1.649, 3.174, 11.97], [4.506, 9.771, 5.751], [3.148, 3.468, 6.103], [2.521, 4.906, 6.699], [4.725, 5.962, 8.828], [9.059, 2.977, 9.115], [1.865, 9.866, 12.011], [10.259, 6.596, 12.232], [4.366, 3.972, 13.816], [1.226, 10.62, 14.936], [4.406, 6.183, 10.423], [9.946, 1.738, 16.228], [8.502, 2.513, 13.75], [4.399, 2.02, 7.996], [7.486, 9.611, 5.942], [3.818, 2.215, 9.538], [2.855, 8.277, 14.047], [3.506, 0.855, 10.369], [7.673, 9.723, 12.004], [7.993, 0.663, 5.801], [10.472, 0.589, 6.185], [8.596, 8.468, 5.528], [7.349, 8.935, 10.651], [6.396, 4.868, 11.409], [9.773, 7.464, 6.084], [3.448, 8.718, 5.039], [9.188, 4.302, 8.213], [3.308, 0.198, 11.833], [3.411, 1.947, 6.698], [1.576, 3.901, 16.441], [0.634, 7.739, 5.194], [1.26, 3.606, 10.5], [2.069, 1.305, 7.356], [3.517, 1.109, 13.151], [2.29, 7.145, 11.77], [10.206, 11.099, 15.157], [0.885, 6.663, 11.073], [7.661, 3.097, 9.902], [2.666, 6.396, 5.991], [0.243, 10.16, 8.581], [8.698, 8.77, 9.747], [2.464, 3.104, 9.503], [1.091, 5.226, 10.354], [9.349, 5.873, 6.011], [6.171, 9.646, 9.752], [2.722, 8.528, 12.451], [0.607, 7.832, 9.989], [8.902, 1.745, 8.079], [5.028, 2.913, 10.373], [9.834, 4.478, 6.724], [5.905, 4.826, 8.8], [6.285, 3.867, 10.07], [10.355, 2.883, 10.057], [1.863, 9.152, 6.88], [10.144, 7.732, 7.66], [6.03, 9.548, 5.169], [9.42, 3.087, 5.919], [0.948, 4.583, 6.873], [9.185, 1.55, 6.479], [3.348, 5.159, 8.057], [5.639, 6.381, 11.488], [7.209, 9.273, 7.505], [2.166, 7.961, 5.765], [4.146, 9.245, 11.959], [10.142, 8.667, 9.009], [0.213, 10.217, 18.092], [1.078, 0.036, 7.241], [4.611, 9.432, 7.348], [5.838, 8.989, 8.303], [5.655, 7.423, 8.691], [0.52, 1.603, 19.964], [5.492, 10.154, 18.21], [1.671, 5.023, 23.69], [0.247, 4.843, 16.234], [6.605, 10.709, 14.84], [4.11, 1.514, 23.74], [7.208, 6.442, 15.993], [5.945, 3.035, 17.753], [1.706, 3.276, 21.734], [0.919, 5.002, 19.971], [1.67, 1.522, 23.687], [6.923, 8.517, 23.691], [3.015, 1.342, 19.97], [5.548, 5.017, 22.217], [0.3, 5.019, 22.215], [8.216, 6.766, 23.315], [7.69, 5.482, 14.259], [1.951, 3.112, 19.714], [2.939, 4.849, 16.649], [1.811, 6.948, 19.634], [1.92, 5.334, 14.087], [4.113, 5.016, 23.741], [5.548, 1.515, 22.218], [9.361, 1.518, 23.743], [3.677, 3.448, 18.804], [1.708, 10.267, 21.733], [6.454, 8.037, 15.262], [9.364, 5.018, 23.74], [3.012, 8.687, 19.576], [0.566, 8.539, 20.128], [9.679, 3.27, 21.925], [8.553, 5.232, 19.905], [2.832, 10.684, 17.751], [8.214, 10.265, 23.316], [9.684, 10.271, 21.927], [4.431, 3.265, 21.927], [7.082, 10.295, 19.534], [3.562, 6.38, 18.78], [6.958, 6.768, 21.732], [9.682, 6.768, 21.922], [9.1, 7.271, 15.379], [4.544, 8.297, 18.34], [8.426, 6.396, 17.698], [6.646, 1.539, 16.276], [8.213, 3.267, 23.318], [4.433, 10.264, 21.925], [6.959, 10.262, 21.734], [6.923, 5.02, 23.688], [1.672, 8.516, 23.684], [4.696, 4.93, 17.849], [1.709, 6.764, 21.728], [6.298, 4.235, 13.561], [3.762, 8.343, 16.498], [4.433, 6.765, 21.925], [0.297, 1.521, 22.217], [5.764, 1.467, 20.039], [7.844, 11.14, 17.64], [7.462, 2.897, 15.053], [1.716, 10.26, 19.521], [9.72, 1.538, 18.212], [9.364, 8.516, 23.737], [8.428, 1.34, 19.885], [0.3, 8.517, 22.212], [5.551, 8.515, 22.218], [2.964, 6.765, 23.313], [2.963, 3.267, 23.316], [4.113, 8.515, 23.741], [7.25, 6.755, 19.548], [2.964, 10.264, 23.315], [6.956, 3.266, 21.735], [6.92, 1.516, 23.688], [4.377, 1.467, 18.448], [7.778, 9.213, 14.064], [0.627, 6.884, 18.022], [9.392, 9.749, 15.606], [9.962, 5.077, 18.299], [8.904, 3.377, 18.096], [3.243, 10.264, 15.545], [9.682, 3.597, 13.66], [9.238, 1.038, 13.851], [5.515, 5.234, 15.901], [7.338, 2.763, 12.656], [5.858, 5.086, 19.835], [8.218, 8.616, 19.108], [2.692, 2.953, 13.573], [1.088, 3.205, 17.895], [5.234, 6.329, 13.042], [5.857, 8.407, 20.085], [10.102, 5.599, 14.155], [9.686, 8.387, 17.422], [4.625, 1.383, 16.316], [7.336, 3.308, 19.57], [5.957, 6.811, 17.874], [1.94, 2.766, 15.387], [3.622, 6.188, 14.716]]}, "run_times": ["melt and quench of 2 cells with the learned potential PET-MAD, 64 runs (167 atoms): 2,553 to 7,236 s each on 4 vCPUs (AMD EPYC, Intel Xeon).", "r²SCAN relaxation, 128 runs (167 atoms): 514 to 8,829 s each on 16 vCPUs (AMD EPYC, Intel Xeon).", "HSE06 single point, 4 runs (167 atoms): 463 to 1,348 s each on 16 vCPUs (AMD EPYC, Intel Xeon)."]}